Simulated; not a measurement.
{"formula": "CsCaAlF6", "space_group": "Imma", "property": "effective masses", "method": {"name": "r²SCAN without spin–orbit coupling or phonons, as the bare bands' conductivity masses, averaged over each edge's carriers at 300 K", "program": "The DFT code and BoltzTraP2 26.3.1", "known_error": "We have no test on bands as narrow as its holes', whose masses depend strongly on the functional, and whose real carriers often hop as small polarons, while in our tests the electrons' masses of 12 semiconductors were 8% off HSE06's."}, "notes": ["A carrier's mass is the harmonic mean over directions.", "The distance to the next band is the least at one k-point, among the states within 0.1 eV of the edge.", "Coordinates of k are in the reciprocal axes of the conventional cell.", "The remaining notes are on the crystal's structure and ground state.", "The gap of a halide in r²SCAN is typically 25 to 35% too narrow, by our tests."], "structure": {"cell": {"a": 7.275, "b": 7.8, "c": 10.24}, "sites": [["Cs", "4e", 0, 0.25, 0.604], ["Ca", "4a", 0, 0, 0], ["Al", "4c", 0.25, 0.25, 0.25], ["F", "4e", 0, 0.25, 0.2588], ["F", "4e", 0, 0.25, 0.8983], ["F", "16j", 0.2405, 0.0875, 0.1258]], "relaxed_in": "r²SCAN", "starting_structure": "a calculated one from the Alexandria database"}, "values": {"electron_mass_mₑ": 0.53, "electron_masses_by_direction_mₑ": {"along a": 0.51, "along b": 0.53, "along c": 0.53}, "electron_density_of_states_mass_mₑ": 0.52, "effective_density_of_conduction_states_at_300_K_per_cm3": 9.4e+18, "conduction_bottom_at": "Γ", "distance_to_the_next_conduction_band_eV": 1.39, "hole_mass_mₑ": 9.0, "hole_masses_by_direction_mₑ": {"along b": 4.2, "along c": 17, "along a": 26}, "hole_density_of_states_mass_mₑ": 9.9, "effective_density_of_valence_states_at_300_K_per_cm3": 7.9e+20, "valence_top_at": "zone-boundary point k = (0, 0, 1)", "distance_to_the_next_valence_band_eV": 0.0}, "ground_state": {"method": "r²SCAN", "program": "dft", "energy_above_hull_meV_per_atom": 0, "magnetic_order": "none"}, "run_times": {"this_property": ["r²SCAN single point with band energies, 5 runs (18 atoms, 45 k-points): from 9 s (bands at 38 k-points) to 50 s (bands at 320 k-points) on 16 vCPUs (Intel Xeon), summing to 2.0 min.", "BoltzTraP2, band interpolation and Boltzmann transport (18 atoms, 10 bands, 369 irreducible k-points): 5 s on 4 vCPUs (AMD EPYC).", "Together these used 33 vCPU-minutes."]}}